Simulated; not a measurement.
{"formula": "Ba2LaPaAs4", "space_group": "P2/m", "property": "relaxed structure and formation energy", "method": {"name": "r²SCAN+rVV10", "program": "dft", "known_error": "On compounds of Pa to Cm in our tests, with or without rVV10, it missed over 50 measured formation enthalpies by 0.07 to 0.08 eV per atom and 147 volumes by 2.2% on average. Its competing phases and elements may have used any of our builds. Put on one zero, their energies agreed within 0.13 meV per atom in nine of ten, but about one magnetic run in fifty ended in another state."}, "notes": ["A learned potential took the relaxation's first steps, and DFT finished it. No distortion of lower symmetry was looked for, except any that an order of spins or orbitals brings, so the crystal may be unstable against one.", "The values with spin–orbit coupling rest on a further run, with no atom moved. All the others leave it out. With Pa to Cm we haven't tested the coupling's effect on the formation energy against measurement, and it can differ much between functionals and between programs.", "The hull is built from a list of measured and predicted phases of these elements, in the same method. Most of those were relaxed by a learned potential and then loosely by DFT, which in a few left the potential's cell as it was.", "In our tests the cohesive energies of Th to Cm missed by up to 1 eV per atom.", "A label such as Ba1 counts that element's sites, in the structure's order.", "Our list of phases has no other structure of this formula, so none was compared.", "Few compounds of Pa have been made, so a missing competing phase is likelier than usual.", "Protactinium has no stable isotope, so this crystal is radioactive."], "caution": "Some of these results are doubtful; see the notes after them.", "values": {"formation_energy_eV_per_atom": -1.487, "energy_above_hull_meV_per_atom": 4, "cohesive_energy_eV_per_atom": 4.96, "band_gap_eV": 0.34, "gap_is_direct": false, "least_direct_gap_eV": 0.48, "density_g_per_cm3": 6.29, "volume_Å3_per_atom": 31.17, "magnetic_order": "none", "formation_energy_with_spin_orbit_eV_per_atom": -1.498, "band_gap_with_spin_orbit_eV": 0.31, "least_direct_gap_with_spin_orbit_eV": 0.39, "dimensions_of_bonding": 3, "is_polar": false, "nearest_neighbours_Å": {"Pa–As": 2.85, "La–As": 3.06, "Ba–As": 3.26}, "neighbours": {"Ba1": "6 As (4 at 3.40 and 2 at 3.45 Å) [BaAs₆ octahedron, angles 81 to 99°]", "Ba2": "6 As (2 at 3.26 and 4 at 3.27 Å) [BaAs₆ octahedron, angles 79 to 101°]", "La": "6 As (4 at 3.06 and 2 at 3.07 Å) [LaAs₆ octahedron, angles 82 to 98°]", "Pa": "6 As (2 at 2.85 and 4 at 2.92 Å) [PaAs₆ octahedron, angles 82 to 98°]", "As1": "1 Pa at 2.85 Å, 2 La at 3.06 Å and 3 Ba (2 at 3.27 and 1 at 3.45 Å)", "As2": "2 Pa at 2.92 Å, 1 La at 3.07 Å and 3 Ba (1 at 3.26 and 2 at 3.40 Å)"}, "lowest_mixture_of_other_formulas": [{"formula": "Ba2PaAs3", "space_group": "C2/m", "share_of_atoms": 0.75, "formation_energy_eV_per_atom": -1.376, "structure_is_from": "Alexandria"}, {"formula": "LaAs", "space_group": "Fm-3m", "share_of_atoms": 0.25, "formation_energy_eV_per_atom": -1.834, "structure_is_from": "the Materials Project"}], "energy_above_that_mixture_meV_per_atom": 4}, "structure": {"cell": {"a": 7.604, "b": 4.398, "c": 7.873, "beta": 108.74}, "sites": [["Ba", "1a", 0, 0, 0], ["Ba", "1e", 0.5, 0.5, 0], ["La", "1f", 0, 0.5, 0.5], ["Pa", "1g", 0.5, 0, 0.5], ["As", "2m", 0.2581, 0, 0.7115], ["As", "2n", 0.2804, 0.5, 0.2939]], "relaxed_in": "r²SCAN+rVV10", "before_relaxation": {"source": "a calculated one from the Alexandria database", "space_group": "P2/m", "cell": {"a": 7.665, "b": 4.434, "c": 7.92, "beta": 108.8}, "sites": [["Ba", "1a", 0, 0, 0], ["Ba", "1e", 0.5, 0.5, 0], ["La", "1f", 0, 0.5, 0.5], ["Pa", "1g", 0.5, 0, 0.5], ["As", "2m", 0.2571, 0, 0.7096], ["As", "2n", 0.2811, 0.5, 0.2959]]}}, "notes_on_the_results": {"notes": ["With a gap as narrow as this crystal's, r²SCAN+rVV10 can put the wrong valley lowest, as it does in Ge.", "Through its 6 As, Ba1 shares edges with 6 Ba, 4 La and 2 Pa, and corners with 6 Pa. Through its 6 As, Ba2 shares edges with 6 Ba, 2 La and 4 Pa, and corners with 6 La. Through its 6 As, La shares edges with 6 Ba, 2 La and 4 Pa, and corners with 6 Ba. Through its 6 As, Pa shares edges with 6 Ba, 4 La and 2 Pa, and corners with 6 Ba.", "The formation energy is relative to bcc Ba, double hcp La, tetragonal Pa and grey As.", "No moments survive from a start with parallel spins.", "The band gap is indirect, from the zone-boundary point k = (0.5, 0, −0.5) to Γ. The least direct gap lies at Γ. Here k is in the reciprocal axes of the conventional cell.", "Spin–orbit coupling changes the gap by at most a third, and on average narrows the direct gaps by under a third of the least one, so the bands are taken not to be inverted by it.", "In r²SCAN+rVV10, a gap as narrow as this crystal's is often half the real one, or less."]}, "run_times": {"relaxation_and_ground_state": ["The learned potential PET-MAD, first guess at the structure, which DFT may not use (8 atoms): 9 s on 4 vCPUs (AMD EPYC).", "r²SCAN+rVV10 single point, 4 runs (8 atoms): from 7 s (54 k-points) to 29 s (144 k-points) on 4 vCPUs, summing to 58 s.", "r²SCAN+rVV10 relaxation (8 atoms, 80 k-points, 5 steps): 11 s on 16 vCPUs (AMD EPYC).", "r²SCAN+rVV10 single point with band energies (8 atoms, 96 k-points, bands at 162 k-points): 9 s on 16 vCPUs (AMD EPYC).", "r²SCAN+rVV10 single point with band energies (8 atoms, 96 k-points, bands at 21 k-points): 10 s on 4 vCPUs (AMD EPYC).", "r²SCAN+rVV10+SOC single point with band energies, 2 runs (8 atoms, 54 k-points): 9 s (bands at 11 k-points) and 11 s (with a search for the band edges over many further k-points) on 16 vCPUs (AMD EPYC).", "Together these used 16 vCPU-minutes."]}}